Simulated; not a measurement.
{"step": "Si–H + H in a bond of the channel → bare Si + H₂, in a cell of charge +1", "site": "a dangling bond on Si, backed by one Ge, one O and one Si", "place": "0.4 Å into the Si₀.₅Ge₀.₅ from interface 4, the lower (001) face of Si₀.₅Ge₀.₅ under SiO₂", "stack": "HfO₂/SiO₂ on Si₀.₅Ge₀.₅(001)", "series": ["H that takes the H off one passivated site (at H114, a dangling bond on Si, backed by one Ge, one O and one Si) in a stack of HfO₂/SiO₂ on Si₀.₅Ge₀.₅(001), by that H", "the step X–H + H in a bond of the channel → bare X + H₂, in a cell of charge +1 (X is the site's own atom), at the dangling bonds in a stack of HfO₂/SiO₂ on Si₀.₅Ge₀.₅(001)", "X–H + H in a bond of the channel → bare X + H₂, in a cell of charge +1 (X is the site's own atom), at the dangling bond that H114 leaves in a stack of HfO₂/SiO₂ on Si(001), and in stacks of the same bonding, by the channel's share of Ge"], "model": "The clean cell has 289 atoms and is 10.9 × 10.9 Å in the plane. It repeats 16 Å of Si₀.₅Ge₀.₅, 6 Å of amorphous SiO₂, 10 Å of amorphous HfO₂ and 6 Å of amorphous SiO₂, with no vacuum. The cell is a periodic stack of 16 Å of Si₀.₅Ge₀.₅(001), at Si's r²SCAN lattice in the plane, and 10 Å of amorphous HfO₂, of about 9.5 g/cm³, with 6 Å of amorphous SiO₂ between them on each side. The alloy is ordered, and its outermost plane on each face is all Si. The channel's two faces have 24 Si–O and 4 Si–H bonds, and 2 Si–Si between their own atoms. The film has just enough oxygen to close every shell. The learned potentials NEP89 and PET-MAD melted the film and cooled it over about 160 ps, with restraints that kept the faces' chosen bonds, the layers and a small dipole, and kept it from crystallising. It was chosen from several such quenches for a clean gap and a weak field in the channel, in r²SCAN, as HfO₂/SiO₂ on Si(001), whose elements were then changed. r²SCAN made and undid 12 defects in it, to let it settle, and relaxed its atoms and its period. A real interface has many local structures, and this is only one model.", "method": "Plane-wave PAW DFT in our DFT code, with waves that fade out about a cutoff of 510 eV and end at 561, the one k-point (¼, ¼, ¼) and 0.01 eV of Gaussian smearing. A model of springs sketched routes for this step, with its possible partners and the sides from which they meet. A learned potential followed those, and proposed 2 routes. The meta-GGA r²SCAN took a single point at each one's top, and relaxed the ends of each, with all atoms free in a fixed lattice. It ran a climbing-image nudged elastic band of five inner images on 2 of them, and the one with about the lowest top is given, with a preference for the named bonds and for low ends. The screened hybrid HSE06 then relaxed that route's ends and band again. The values in the double range-separated hybrid HISS are single points on HSE06's structures. A charge's periodic images are removed by this study's own solution of Komsa and Pasquarello's model for layered dielectrics. A band edge is the bulk's in the same functional, lined up by the potential in its layer. Every functional's start, top and end were solved with a search for lower electronic states. This is one step at one site of one model, and another mechanism can be lower. The energies have no vibrations, tunnelling or temperature.", "known_errors": "Against 10 measured activation energies of H₂'s reaction with dangling bonds and of the H's loss, with zero-point terms, HSE06 was 0.35 eV off on average (16% of their size). That missed our marks, but beat predicting no change between like cases. The others' mean misses were: HISS 0.36 eV (17%), r²SCAN 0.39 eV (18%). At the Si and Ge of a channel, its barriers counted from H₂ in the gas were on average 0.33 eV too low (21%), and its energies to free an H atom 0.48 eV too high (18%). Some of the measured barriers count from H₂ dissolved in the oxide, which could move that first error by 0.1 eV (6%) either way. Those are all in Si, SiGe, SiC or SiO₂, and no other material's, passivant's or step's energy was checked. This stack's HSE06 barrier for holes from amorphous HfO₂ into amorphous SiO₂, as a mean over its interfaces, is 0.54 eV (53%) under the median of 2 laboratories' measurements. This stack's HSE06 barrier for electrons from Si₀.₅Ge₀.₅ into amorphous SiO₂, as a mean over its interfaces, is 0.75 eV (24%) under one laboratory's measurement. In 162 cases drawn at random, a wider search from another seed found a top over 0.1 eV lower in r²SCAN for 11, by up to 1.05 eV (65% of its barrier). In 124 cases, VASP's r²SCAN barrier on the same structures differed by 0.01 eV on average (0.9%). A site alone was relaxed once from the clean stack's structure, with no search for lower forms. ", "conventions": "The reaction energy is the end's less the start's. Each is this route's own local minimum, with the reactants or the products side by side, and their lowest form can lie well under it. Atoms keep their numbers in the clean stack, but for added ones and the site's own H, which follow those, and z runs across the layers. Each near atom is given in one periodic image, so a bond may cross the cell's edge. An IAO charge is an atom's charge in our DFT code's intrinsic atomic orbitals. This thin cell's gap is wider than the bulk's, so it can hold a carrier on atoms that it would leave in a thick layer.", "bonds_in_HSE06": {"broken": ["Si4–H290", "Si4–H291", "Ge15–H291"], "formed": ["Si4–Ge15", "H290–H291"]}, "barrier_eV": {"HSE06": 1.22, "HISS": 1.37, "r²SCAN": 1.19}, "reverse_barrier_eV": {"HSE06": 0.89, "HISS": 0.96, "r²SCAN": 0.92}, "reaction_energy_eV": {"HSE06": 0.33, "HISS": 0.41, "r²SCAN": 0.27}, "eV over the neutral dangling bond alone, H₂ in the gas and a hole at the valence edge of Si₀.₅Ge₀.₅": {"start": {"HSE06": -0.26, "HISS": -0.46, "r²SCAN": -0.04}, "top": {"HSE06": 0.96, "HISS": 0.91, "r²SCAN": 1.14}, "end": {"HSE06": 0.07, "HISS": -0.05, "r²SCAN": 0.22}}, "agreement_of_the_functionals": {"spread_of_the_barrier": "0.18 eV, or 15% of HSE06's barrier", "all_give_the_reaction_energy_one_sign": true}, "paths": {"HSE06": {"distance_along_it_angstrom": [0.0, 1.24, 2.95, 4.0, 4.94, 6.15, 7.93], "uncorrected_energy_eV": [0.0, 1.21, 0.41, 0.4, 0.41, 0.39, 0.34], "lengths_angstrom": {"Si4–Ge15": [3.06, 2.45, 2.32, 2.32, 2.32, 2.32, 2.32], "Si4–H290": [1.48, 1.6, 2.54, 2.84, 2.77, 3.13, 4.08], "Si4–H291": [1.58, 1.6, 2.53, 2.65, 2.76, 3.45, 4.66], "Ge15–H291": [1.76, 2.09, 3.52, 3.82, 4.14, 4.47, 5.86], "Ge23–H291": [3.04, 3.56, 4.75, 5.4, 5.4, 5.8, 7.25], "H290–H291": [2.32, 1.13, 0.75, 0.75, 0.75, 0.75, 0.75]}}, "r²SCAN": {"distance_along_it_angstrom": [0.0, 1.27, 2.64, 3.89, 4.81, 5.91, 7.38], "uncorrected_energy_eV": [0.0, 1.18, 0.44, 0.38, 0.4, 0.35, 0.29], "lengths_angstrom": {"Si4–Ge15": [3.08, 2.44, 2.32, 2.32, 2.32, 2.32, 2.32], "Si4–H290": [1.48, 1.6, 2.45, 2.94, 2.95, 3.23, 4.06], "Si4–H291": [1.58, 1.61, 2.45, 2.84, 3.13, 3.68, 4.65], "Ge15–H291": [1.77, 2.13, 3.32, 3.99, 4.34, 4.78, 5.88], "Ge23–H291": [3.06, 3.59, 4.65, 5.59, 5.65, 6.15, 7.28], "H290–H291": [2.34, 1.13, 0.75, 0.75, 0.74, 0.75, 0.75]}}}, "hydrogen's_vibrations_in_r²SCAN": {"moving_atoms_with_all_others_held": ["H290", "H291"], "harmonic_modes_per_cm": {"start": [405, 658, 738, 988, 1734, 2181], "top": ["1097i", 433, 576, 903, 1694, 1763], "end": [213, 241, 301, 376, 738, 4274]}, "zero_point_energy_to_add_eV": {"barrier": {"H": -0.083, "D": -0.059}, "reverse_barrier": {"H": -0.048, "D": -0.034}, "reaction_energy": {"H": -0.035, "D": -0.025}}}, "rates": {"about": "Estimates as (kT/h) exp(−barrier/kT), with any zero-point term above, and with no entropy or tunnelling. They are for atoms that already lie as at that end, so the supply of a reactant isn't in them. A barrier under 0.15 eV has none, nor has a path with no top between its ends, or an end that is held or that lies over a dip. The isotope ratio is from the harmonic partition functions of the modes above. An error of 0.1 eV is a factor of 18 at 125 °C, and of 6 at 400 °C.", "forward at 125 °C": {"log10_per_second": {"HSE06": -1.5, "HISS": -3.4, "r²SCAN": -1.1}, "spread_in_decades": 2.3, "rate_over_that_with_D_for_every_moving_H": 2.2}, "forward at 400 °C": {"log10_per_second": {"HSE06": 4.6, "HISS": 3.5, "r²SCAN": 4.9}, "spread_in_decades": 1.4, "rate_over_that_with_D_for_every_moving_H": 1.7}, "reverse at 125 °C": {"log10_per_second": {"HSE06": 2.3, "HISS": 1.4, "r²SCAN": 1.9}, "spread_in_decades": 0.9, "rate_over_that_with_D_for_every_moving_H": 2.7}, "reverse at 400 °C": {"log10_per_second": {"HSE06": 6.8, "HISS": 6.3, "r²SCAN": 6.6}, "spread_in_decades": 0.5, "rate_over_that_with_D_for_every_moving_H": 2.2}}, "electrons_in_HSE06": {"gap of Si₀.₅Ge₀.₅, eV": 0.74, "start": {"iao_charges": {"H290": -0.09, "H291": -0.13, "Si4": 0.9, "Ge15": 0.12, "Ge23": -0.07}, "localised orbitals over the valence edge of Si₀.₅Ge₀.₅": [{"eV": 0.66, "spin": "both", "filling": 0.0, "largest_shares": {"Ge15": 0.21, "H291": 0.1, "Si4": 0.08, "Si7": 0.04}}]}, "top": {"iao_charges": {"H290": 0.0, "H291": 0.13, "Si4": 0.77, "Ge15": -0.16, "Ge23": -0.06}, "localised orbitals over the valence edge of Si₀.₅Ge₀.₅": [{"eV": 0.84, "spin": "both", "filling": 0.0, "largest_shares": {"H291": 0.12, "Si10": 0.09, "Si4": 0.08, "H290": 0.06}}]}, "end": {"iao_charges": {"H290": 0.02, "H291": 0.03, "Si4": 0.83, "Ge15": -0.19, "Ge23": -0.05}, "localised orbitals over the valence edge of Si₀.₅Ge₀.₅": [{"eV": 0.38, "spin": "both", "filling": 0.0, "largest_shares": {"Si4": 0.41}}]}}, "ends_in_HSE06": {"start": [{"atom": "H290", "bonds_angstrom": {"Si4": 1.481}}, {"atom": "H291", "bonds_angstrom": {"Si4": 1.576, "Ge15": 1.764}, "bond_angles_degrees": [132.7]}, {"atom": "Si4", "bonds_angstrom": {"H290": 1.481, "H291": 1.576, "O110": 1.601, "Si10": 2.309}, "bond_angles_degrees": [98.7, 104.4, 107.8, 110.1, 112.1, 121.6]}, {"atom": "Ge15", "bonds_angstrom": {"H291": 1.764, "Si7": 2.365, "Ge20": 2.397, "Ge23": 2.414}, "bond_angles_degrees": [92.2, 98.3, 106.8, 114.3, 120.4, 120.5]}, {"atom": "Ge23", "bonds_angstrom": {"Si29": 2.394, "Si32": 2.396, "Si14": 2.403, "Ge15": 2.414}, "bond_angles_degrees": [100.2, 108.2, 109.7, 110.8, 111.8, 115.1]}], "end": [{"atom": "H290", "bonds_angstrom": {"H291": 0.753}}, {"atom": "H291", "bonds_angstrom": {"H290": 0.753}}, {"atom": "Si4", "bonds_angstrom": {"O110": 1.6, "Si10": 2.268, "Ge15": 2.321}, "bond_angles_degrees": [111.2, 111.8, 128.8]}, {"atom": "Ge15", "bonds_angstrom": {"Si4": 2.321, "Si7": 2.371, "Ge23": 2.422, "Ge20": 2.435}, "bond_angles_degrees": [94.4, 104.2, 109.9, 110.7, 114.4, 123.0]}, {"atom": "Ge23", "bonds_angstrom": {"Si29": 2.39, "Si32": 2.395, "Si14": 2.404, "Ge15": 2.422}, "bond_angles_degrees": [104.8, 107.6, 108.9, 109.9, 110.5, 114.7]}]}, "near_atoms_in_HSE06_angstrom": {"start": {"H291": [-0.14, 0.01, 0.76], "H290": [-1.13, 0.85, -1.16], "Si4": [-1.56, 0.37, 0.17], "Ge15": [0.41, -1.22, 1.89], "O110": [-2.32, -1.04, 0.09], "Si7": [1.92, -2.35, 0.46], "O108": [2.94, -1.12, 0.21], "O115": [1.66, 2.78, -0.87], "O117": [1.45, -2.93, -0.97], "Ge23": [1.71, 0.38, 3.15], "Si10": [-2.62, 1.76, 1.68], "Si14": [3.12, 1.67, 1.7], "Si8": [4.1, 0.01, 0.27], "Si3": [-3.4, -2.24, 0.4], "Ge20": [-1.17, -2.46, 3.2], "Si185": [1.36, 3.25, -2.39], "O152": [-0.25, 3.57, -2.42], "O199": [1.82, 2.07, -3.39], "O155": [-3.01, -1.23, -3.11], "Si29": [0.2, 1.66, 4.51], "Ge19": [-3.87, 0.24, 3.05], "Si1": [-3.81, 3.39, 0.42], "Si16": [2.97, -3.88, 1.85], "O192": [0.06, -1.28, -5.18], "Si32": [3.05, -1.11, 4.47], "Hf266": [-2.38, -0.92, -4.99], "O134": [1.02, 1.08, -5.61], "Si211": [1.97, 2.26, -5.01], "Ge31": [0.26, -3.77, 4.65], "Si166": [1.27, -0.46, -6.0], "Ge22": [4.36, 2.95, 3.26], "O187": [-3.22, 0.97, -5.23], "O267": [-2.2, 3.14, -5.03]}, "top, those over 0.1 Å from the start": {"H291": [0.0, 0.0, 0.0], "H290": [-0.62, 0.72, -0.62], "Si4": [-1.47, 0.15, 0.61], "Ge15": [0.3, -1.09, 1.76], "O110": [-2.43, -0.97, 0.0]}, "end, those over 0.1 Å from the start": {"H291": [-0.78, 0.71, -3.68], "H290": [-1.29, 0.47, -3.18], "Si4": [-1.5, 0.05, 0.87], "Ge15": [0.29, -1.11, 1.79], "O110": [-2.47, -0.93, 0.06]}}, "other_routes_in_r²SCAN": ["Its top lies 0.00 eV over the given one's."], "run_times": ["r²SCAN relaxation in our DFT code (289 atoms): 192 s on 16 vCPUs (AMD EPYC).", "r²SCAN single point with a search for lower states in our DFT code, 2 runs (288 to 289 atoms): 224 to 392 s each on 32 vCPUs (AMD EPYC, Intel Xeon).", "sketches of the reaction's routes from a model of springs: 4 s on 2 vCPUs (AMD EPYC).", "searches for saddles and their ends with a learned potential, and not DFT (290 atoms): 32 s on one shared H100.", "r²SCAN single point in our DFT code, 2 runs (290 atoms): 156 to 173 s each on 16 vCPUs (Intel Xeon 6975P-C).", "r²SCAN relaxation of a reaction's end in our DFT code, 4 runs (290 atoms): 302 to 576 s each on 16 vCPUs (Intel Xeon).", "r²SCAN elastic band in our DFT code, 2 runs (290 atoms): 1,379 to 1,777 s each on 32 vCPUs (AMD EPYC, Intel Xeon).", "r²SCAN single point with a search for lower states in our DFT code, 3 runs (290 atoms): 22 to 37 s each on one H100.", "r²SCAN relaxation of a reaction's end in our DFT code (288 atoms): 303 s on 32 vCPUs (Intel Xeon).", "HSE06 relaxation in our DFT code (289 atoms): 46 s on one H200.", "HSE06 single point with a search for lower states in our DFT code (289 atoms): 80 s on one H200.", "HSE06 relaxation of a reaction's end in our DFT code, 3 runs (288 to 290 atoms): 19 to 40 s each on one H100.", "HSE06 elastic band in our DFT code (290 atoms): 237 s on one H100.", "HSE06 single point with a search for lower states in our DFT code, 4 runs (288 to 290 atoms): 69 to 90 s each on one H100.", "HISS single point with a search for lower states in our DFT code, 4 runs (288 to 290 atoms): 85 to 145 s each on one H100.", "HISS single point with a search for lower states in our DFT code (289 atoms): 98 s on one H200.", "r²SCAN displacements of hydrogen in our DFT code, 3 runs (290 atoms): 833 to 1,232 s each on 16 vCPUs (AMD EPYC, Intel Xeon)."]}